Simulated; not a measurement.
{"formula": "KLiUSe3", "space_group": "P2_1/m", "property": "magnetic ground state among collinear orders", "method": {"name": "r²SCAN+rVV10", "program": "dft", "known_error": "On compounds of Ce, Yb and the actinides in our tests, it told rightly whether a magnet has a net moment or is an antiferromagnet in 29 of 41, and gave moments to 30 of 43 that have no magnetic order. Its competing phases and elements may have used any of our builds. Put on one zero, their energies agreed within 0.13 meV per atom in nine of ten, but about one magnetic run in fifty ended in another state."}, "notes": ["The moments are spins alone, and a site's is that within a sphere whose radius is about 0.4 of its atom's shortest bond.", "A label such as Se1 counts that element's sites, in the structure's order.", "The values with spin–orbit coupling rest on a further run, with no atom moved and the spins started along c. All the others leave it out. A small change in an actinide's spin doesn't show that the coupling matters little.", "The polarisation is averaged over about 0.1 eV.", "A partly filled 5f shell has several states in r²SCAN, and a calculation can end in one that is up to 0.1 eV per atom above the lowest, with another gap and another ranking of the magnetic orders.", "The moments on uranium are the spins alone, without the orbital moment, which opposes the spin and is usually as large or larger. The real moments on uranium, and their order, may be quite different, or they may vanish.", "r²SCAN+rVV10 can give a metal moments that are too large, or that the real one lacks, and can choose the wrong order."], "caution": "Some of these results are doubtful; see the notes after them.", "values": {"magnetic_order": "ferromagnetic", "kind_of_order_is_decided_in_this_method": false, "net_moment_μB_per_formula_unit": 2.0, "magnetisation_T": 0.14, "site_moments_μB": {"U": 1.98, "Se1": -0.06, "Se2": -0.08, "Se3": -0.05}, "spin_polarisation_at_fermi_level_percent": 100, "whole_band_gap_of_the_insulating_spin_eV": 2.61, "with_spin_orbit": {"sizes_of_spin_moments_μB": {"U": 1.86}, "net_spin_moment_μB_per_formula_unit": 1.9}, "without_it_on_the_same_k_points": {"sizes_of_spin_moments_μB": {"U": 1.99}, "net_spin_moment_μB_per_formula_unit": 2.0}, "list_of_orders": [{"order": "parallel spins", "energy_meV_per_magnetic_atom": 0}, {"order": "spins opposed in none of the U–U pairs at 4.24 Å, none at 4.30 Å, all at 7.35 Å and none at 7.65 Å", "energy_meV_per_magnetic_atom": 0.1}, {"order": "spins opposed in none of the U–U pairs at 4.24 Å, none at 4.30 Å, none at 7.35 Å and all at 7.65 Å", "energy_meV_per_magnetic_atom": 0.4}, {"order": "spins opposed in none of the U–U pairs at 4.24 Å, none at 4.30 Å, all at 7.35 Å and all at 7.65 Å", "energy_meV_per_magnetic_atom": 0.6}, {"order": "spins opposed in all of the U–U pairs at 4.24 Å, half at 4.30 Å, half at 7.35 Å and half at 7.65 Å", "energy_meV_per_magnetic_atom": 7.3}]}, "structure": {"cell": {"a": 8.869, "b": 4.243, "c": 9.313, "beta": 105.07}, "sites": [["K", "2e", 0.2022, 0.25, 0.2502], ["Li", "2e", 0.0806, 0.25, 0.5914], ["U", "2e", 0.6799, 0.25, 0.1579], ["Se", "2e", 0.1188, 0.25, 0.8709], ["Se", "2e", 0.5424, 0.25, 0.8421], ["Se", "2e", 0.7892, 0.25, 0.4629]], "relaxed_in": "r²SCAN+rVV10", "starting_structure": "a calculated one from the Alexandria database"}, "ground_state": {"method": "r²SCAN+rVV10", "program": "dft", "energy_above_hull_meV_per_atom": 22}, "notes_on_the_results": {"notes": ["By their coarse meshes of k-points, the list's energies can be several meV off.", "The crystal lies 22 meV per atom above another structure of this formula, one from OQMD in space group Cmcm.", "The magnetic order is undecided, since the lowest states are too close to rank with confidence. One of them has opposed spins and no net moment, and the values are for another.", "This is the lowest state found from ten collinear starts. The list's distances and energies, per U, are from rougher runs with fewer k-points, on the structure relaxed from parallel spins. With the full k-points, and relaxed only where that promised a gain, the best other state lies 0.1 meV per U higher. The list leaves out further states, from +4.4 up.", "It is a half-metal, with its gap in the minority spin. r²SCAN puts the filled 5f levels of uranium too high and the empty ones too low, which can close a gap, and then makes its magnetic order and spin polarisation unreliable."]}}